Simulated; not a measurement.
{"material": "Al0.75Sc0.25N with Be on 8.33% of the cation sites and O on 8.33% of the anion sites, stress-free", "series": ["Wurtzites with 4 Be on cation sites and 4 O on anion sites, in a cell of 48 formula units, stress-free: the host changes", "Al0.75Sc0.25N with 4 X on cation sites and 4 O on anion sites, in a cell of 48 formula units, stress-free: the element X changes", "Al0.75Sc0.25N with n Be on cation sites and n O on anion sites, in a cell of 48 formula units, stress-free: the number n changes"], "method": "Plane-wave PAW DFT in our DFT code, with static nuclei, in a neutral periodic cell of 48 formula units, Al32Sc12Be4N44O4. Structures were searched with the learned potential PET-MAD, which also proposed the steps, and relaxed on r²SCAN+rVV10's forces at the k-point (¼, ¼, ¼). Values in r²SCAN, PBEsol and LDA are each relaxed again in that functional, on its own lattice, and HSE06's are single points on the r²SCAN+rVV10 structures. Energies, gaps and charges are taken on four k-points that include Γ, after a search for lower electronic states, which also tries spin in the main method, and in the others if the gap is narrow. A gap is between the last filled and the first empty level there, a defect's included. The smooth cutoff is centred at 570 eV, or 510 eV in HSE06. The cell's size and c/a are free, and it keeps its hexagonal shape. The cations are in one fixed quasi-random arrangement. Coordinations are Hoppe's effective ones, with their weighted bond lengths. The dopants' and vacancies' sites aren't searched again in the reversed state, so it can differ in energy. Uniform reversal is a climbing elastic band on which the columns of atoms along c are held in step. The atoms are otherwise free. A barrier is its top over the starting state. That top wasn't tested for a second unstable direction, so a lower way may lie beside it. The polarisation is half the charge that a reversal moves along c, by Berry phases. Those phases, and the images' and the reversed state's energies, are at (¼, ¼, ¼). The steepest slope is the field along c at which the band's own path would run downhill throughout. Nothing is relaxed in a field, so it only estimates the intrinsic coercive field. Real films switch by nuclei and moving walls, at lower fields. The free path holds no atoms, and its barrier depends on the cell's size. It was searched with PET-MAD, on which its way between the saddles rests. The other methods have only the saddle that is highest in the main one.", "known_errors": ["The checks against measurements give mean differences, for r²SCAN+rVV10 unless another method is named. Our marks were set beforehand. A value's is in brackets, and changes between compositions or stresses have to be within 50% of their size, with 80% going the right way.", "The polarisation, against the remanent one of AlScN, AlBN, AlYN, AlGdN, GaScN and ZnMgO films: 7% off on 15 values (mark 10%); the changes are 37% off; 6 of 6 go the right way. This met our marks.", "The steepest slope of a uniform reversal's energy against its polarisation, in stress-free cells, against alloy films' coercive fields: 4.0 times as large on 9 values (mark 50%). This missed our marks. In clamped AlScN it's 6 times. Films switch by nuclei and moving walls.", "That slope's relative changes, against those of coercive fields: the changes are 39% off; 12 of 14 go the right way. This met our marks.", "Barriers have no measured values. Other dopants weren't checked, nor the effects of vacancies.", "VASP's r²SCAN+rVV10 differs by 1% on 6 barriers (of 228 meV per formula unit on average).", "In undoped crystals, on 24 barriers (of 409 meV per formula unit on average), the differences from the RPA are 3% for r²SCAN+rVV10, 4% for r²SCAN, 8% for PBEsol, 4% for LDA and 2% for HSE06.", "The free path is searched twice, the second time harder, and the lower sound one is kept. ", "Our DFT code warns that the Berry phases' mesh is coarse, but 2×2×4 k-points changed 7 polarisations by 0.2% at most.", "Another quasi-random arrangement of the dopants changed 12 uniform barriers by 4% on average, and 19 meV per formula unit at most."], "starting_state": {"r²SCAN+rVV10": {"a_A": 3.217, "c_A": 4.95, "c_over_a": 1.539, "mean_u": 0.3886, "least_and_most_buckling_of_a_column_A": [0.31, 0.76], "volume_per_cation_site_A3": 22.18, "by_element": {"Al": {"coordination": 4.0, "bond_A": 1.891, "bader_charge_e": 2.5}, "Be": {"coordination": 3.0, "bond_A": 1.699, "bader_charge_e": 1.73}, "Sc": {"coordination": 4.0, "bond_A": 2.069, "bader_charge_e": 1.89}, "N": {"coordination": 3.7, "bond_A": 1.904, "bader_charge_e": -2.34}, "O": {"coordination": 2.8, "bond_A": 1.829, "bader_charge_e": -1.68}}}, "gap_eV": {"r²SCAN+rVV10": 3.87, "HSE06": 4.77}}, "uniform_reversal": {"by the layered hexagonal structure": {"motion": "Each buckled layer flattens, and buckles the other way.", "barrier_meV_per_formula_unit": {"r²SCAN+rVV10": 117.5, "r²SCAN": 128.7, "PBEsol": 83.5, "LDA": 75.3, "HSE06": 119.6}, "polarisation_uC_per_cm2": {"r²SCAN+rVV10": 114.2, "r²SCAN": 114.7, "PBEsol": 112.7, "LDA": 113.4}, "steepest_slope_as_a_field_there_and_back_MV_per_cm": {"r²SCAN+rVV10": [16.1, 15.4], "r²SCAN": [17.6, 16.7], "PBEsol": [12.3, 11.8], "LDA": [11.5, 11.1]}, "reversed_state's_energy_meV_per_formula_unit": {"r²SCAN+rVV10": 1.7, "r²SCAN": 2.5, "PBEsol": 0.8, "LDA": 0.0}, "r²SCAN+rVV10": {"anions'_mean_travel_against_the_cations_A": 1.095, "effective_charge_of_an_anion_over_that_travel_e": -2.89, "images": {"charge_switched_uC_per_cm2": [0.0, 7.1, 17.1, 32.2, 53.6, 83.4, 122.2, 150.0, 176.4, 196.1, 210.6, 221.1, 228.5], "energy_meV_per_formula_unit": [0.0, 7.6, 28.7, 60.5, 90.6, 109.3, 117.2, 111.8, 90.1, 59.8, 30.0, 8.9, 1.7], "largest_force_left_eV_per_A": 0.03}}, "top": {"r²SCAN+rVV10": {"a_A": 3.348, "c_A": 4.312, "c_over_a": 1.288, "mean_u": 0.5067, "least_and_most_buckling_of_a_column_A": [-0.04, -0.01], "volume_per_cation_site_A3": 20.92, "by_element": {"Al": {"coordination": 4.4, "bond_A": 1.943, "bader_charge_e": 2.52}, "Be": {"coordination": 3.0, "bond_A": 1.754, "bader_charge_e": 1.75}, "Sc": {"coordination": 4.8, "bond_A": 2.102, "bader_charge_e": 1.89}, "N": {"coordination": 4.3, "bond_A": 1.965, "bader_charge_e": -2.35}, "O": {"coordination": 2.6, "bond_A": 1.829, "bader_charge_e": -1.68}}}, "gap_eV": {"r²SCAN+rVV10": 2.34, "HSE06": 3.2}}}}, "lowest_free_path_found": {"search": "PET-MAD relaxed 10 paths, towards 1 reversed state. The one that was kept, by its r²SCAN+rVV10 top, began as the route by the layered hexagonal structure, taken by single columns. It has 20 high summits in PET-MAD, of which r²SCAN+rVV10 refined 1.", "barrier_meV_per_formula_unit": {"r²SCAN+rVV10": 65.6, "r²SCAN": 64.6, "PBEsol": 61.0, "LDA": 61.2, "HSE06": 63.6}, "r²SCAN+rVV10": {"barrier_eV_per_cell": 3.15, "barrier_over_the_lowest_uniform_one": 0.56, "columns_at_the_top": {"under a fifth of the way": 7, "on their way": 2, "over four fifths of the way": 15}}, "top": {"r²SCAN+rVV10": {"a_A": 3.244, "c_A": 4.895, "c_over_a": 1.509, "mean_u": 0.537, "least_and_most_buckling_of_a_column_A": [-0.72, 0.57], "volume_per_cation_site_A3": 22.3, "by_element": {"Al": {"coordination": 3.9, "bond_A": 1.888, "bader_charge_e": 2.5}, "Be": {"coordination": 3.0, "bond_A": 1.703, "bader_charge_e": 1.73}, "Sc": {"coordination": 4.0, "bond_A": 2.072, "bader_charge_e": 1.9}, "N": {"coordination": 3.7, "bond_A": 1.903, "bader_charge_e": -2.34}, "O": {"coordination": 2.6, "bond_A": 1.811, "bader_charge_e": -1.65}}}, "gap_eV": {"r²SCAN+rVV10": 3.27, "HSE06": 4.13}}}, "changes": {"from": "AlN with Sc on 25% of the cation sites, stress-free", "the barrier to uniform reversal by the layered hexagonal structure, in meV per formula unit": {"r²SCAN+rVV10": 0.1, "r²SCAN": 1.9, "PBEsol": -1.9, "LDA": -4.5, "HSE06": 4.3, "methods_agree_on_the_sign": "no"}, "the barrier on the lowest free path found, in meV per formula unit": {"r²SCAN+rVV10": -9.6, "r²SCAN": -8.6, "PBEsol": -10.4, "LDA": -12.2, "HSE06": -8.7, "methods_agree_on_the_sign": "yes"}, "the polarisation that reverses by the layered hexagonal structure, in μC/cm²": {"r²SCAN+rVV10": -2.7, "r²SCAN": -2.6, "PBEsol": -2.9, "LDA": -3.2, "methods_agree_on_the_sign": "yes"}}, "r²SCAN+rVV10_structure_at_the_top_by_the_layered_hexagonal_structure": {"cell_A": [[10.043, 0.0, 0.0], [0.0, 11.596, 0.0], [0.0, 0.0, 8.624]], "fractional_positions": {"Al": "0.9969 0.0028 0.9659; 0.1560 0.2559 0.9913; 0.9945 0.1614 0.2194; 0.1596 0.4217 0.2214; 0.9960 0.0012 0.4740; 0.1547 0.2522 0.4469; 0.9941 0.1717 0.7186; 0.0024 0.4933 0.9375; 0.1573 0.9161 0.2245; 0.9951 0.4984 0.4975; 0.1538 0.7476 0.4689; 0.9940 0.6622 0.7196; 0.1594 0.9168 0.7171; 0.3302 0.1707 0.2204; 0.5003 0.4128 0.2212; 0.5077 0.2490 0.4689; 0.3267 0.4912 0.9689; 0.5025 0.7427 0.9634; 0.5037 0.9178 0.2235; 0.5050 0.7471 0.4787; 0.5069 0.9129 0.7180; 0.8400 0.2515 0.9590; 0.6747 0.1622 0.2273; 0.6739 0.9958 0.4710; 0.8346 0.2532 0.4784; 0.6757 0.1645 0.7143; 0.8361 0.7420 0.9676; 0.8427 0.9109 0.2255; 0.6736 0.4979 0.4447; 0.8402 0.7454 0.4729; 0.6782 0.6621 0.7223; 0.8379 0.9125 0.7151", "Be": "0.1531 0.4132 0.7137; 0.0000 0.6701 0.2195; 0.8396 0.4164 0.7117; 0.6371 0.5187 0.0019", "Sc": "0.1509 0.7469 0.9762; 0.3305 0.9989 0.9714; 0.5084 0.2529 0.9775; 0.3331 0.9986 0.4709; 0.3244 0.1799 0.7196; 0.5183 0.4216 0.7254; 0.3308 0.6651 0.2237; 0.3254 0.4862 0.4753; 0.3268 0.6633 0.7215; 0.6764 0.9940 0.9711; 0.8450 0.4178 0.2204; 0.6734 0.6720 0.2200", "N": "0.9978 0.0026 0.2264; 0.1568 0.2462 0.2209; 0.9988 0.1663 0.4804; 0.1428 0.4096 0.4516; 0.9980 0.0049 0.7210; 0.9996 0.1675 0.9652; 0.1578 0.4164 0.9928; 0.1473 0.7511 0.2293; 0.9974 0.6593 0.4923; 0.1530 0.9126 0.4719; 0.9993 0.4870 0.7192; 0.1521 0.7558 0.7198; 0.9844 0.6495 0.9562; 0.1531 0.9227 0.9769; 0.3341 0.0022 0.2247; 0.5041 0.2451 0.2308; 0.3271 0.1848 0.4688; 0.5182 0.4124 0.4718; 0.3320 0.9950 0.7214; 0.5138 0.2445 0.7196; 0.3193 0.1797 0.9774; 0.5067 0.4309 0.9778; 0.3332 0.4835 0.2213; 0.5006 0.7600 0.2291; 0.3301 0.6708 0.4750; 0.5131 0.9109 0.4790; 0.3141 0.4779 0.7272; 0.5133 0.7467 0.7202; 0.3384 0.6578 0.9726; 0.5023 0.9028 0.9701; 0.6722 0.9959 0.2313; 0.8366 0.2414 0.2256; 0.6719 0.1633 0.4727; 0.8340 0.4179 0.4657; 0.6739 0.9987 0.7168; 0.8326 0.2586 0.7194; 0.6846 0.1697 0.9759; 0.6609 0.4941 0.2202; 0.8544 0.7490 0.2268; 0.6712 0.6592 0.4819; 0.8373 0.9124 0.4742; 0.8330 0.7504 0.7216; 0.6667 0.6603 0.9681; 0.8493 0.9046 0.9738", "O": "0.1435 0.2665 0.7252; 0.0112 0.5207 0.2238; 0.8575 0.4057 0.9751; 0.7017 0.5021 0.7345"}}, "run_times": ["one route's r²SCAN+rVV10 relaxations and elastic bands in our DFT code, with starts and steps from PET-MAD (96 atoms): 662 s on 8 vCPUs (AMD EPYC 9755).", "a search for paths with PET-MAD, and its r²SCAN+rVV10 saddles in our DFT code, 2 runs (96 atoms): 2,580 to 4,241 s each on 16 vCPUs (AMD EPYC 9755, Intel Xeon 6975P-C).", "r²SCAN+rVV10 single points in our DFT code, with a search for lower electronic states and Bader charges (96 atoms): 759 s on 8 vCPUs (AMD EPYC 9755).", "the phases, bands and saddle relaxed again in r²SCAN, in our DFT code, with steps from PET-MAD (96 atoms): 485 s on 8 vCPUs (AMD EPYC 9755).", "r²SCAN single points in our DFT code, with a search for lower electronic states (96 atoms): 279 s on 8 vCPUs (AMD EPYC 9755).", "the phases, bands and saddle relaxed again in PBEsol, in our DFT code, with steps from PET-MAD (96 atoms): 505 s on 8 vCPUs (AMD EPYC 9755).", "PBEsol single points in our DFT code, with a search for lower electronic states (96 atoms): 87 s on 8 vCPUs (AMD EPYC 9755).", "the phases, bands and saddle relaxed again in LDA, in our DFT code, with steps from PET-MAD (96 atoms): 432 s on 8 vCPUs (AMD EPYC 9755).", "LDA single points in our DFT code, with a search for lower electronic states (96 atoms): 60 s on 8 vCPUs (AMD EPYC 9755).", "HSE06 single points in our DFT code, with a search for lower electronic states (96 atoms): 36 s on one H100.", "r²SCAN+rVV10 single points in our DFT code, with a search for lower electronic states and Berry phases (96 atoms): 406 s on 8 vCPUs (AMD EPYC 9755).", "r²SCAN single points in our DFT code, with a search for lower electronic states and Berry phases (96 atoms): 394 s on 8 vCPUs (AMD EPYC 9755).", "PBEsol single points in our DFT code, with a search for lower electronic states and Berry phases (96 atoms): 111 s on 8 vCPUs (AMD EPYC 9755).", "LDA single points in our DFT code, with a search for lower electronic states and Berry phases (96 atoms): 74 s on 8 vCPUs (AMD EPYC 9755)."]}